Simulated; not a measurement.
{"title": "On bare rutile TiO₂(110), NbF₅ converts the oxide: one Ti atom leaves with F ligands, and the rest of the reagent stays", "sort": "conversion", "process": "A model of a step in thermal atomic layer etching. Materials and reagents are varied systematically, so this pair needn't be a known or workable etch.", "surface": "bare rutile TiO₂(110). The reacting atom is one of the top Ti atoms, chosen for its low coordination. It starts with 5 O as neighbours.", "notation": "Each energy is that of its equation's right side less the left, so it's negative where energy is released. What isn't in square brackets is a gas.", "series": [{"series": "On oxides, NbF₅ converts the oxide: a metal atom leaves with F ligands, and the rest of the reagent stays", "what_changes": "the surface", "here": "bare rutile TiO₂(110)"}, {"series": "On the (110) face of a rutile dioxide, NbF₅ converts the oxide: a metal atom leaves with F ligands, and the rest of the reagent stays", "what_changes": "the compound", "here": "TiO₂"}, {"series": "On bare rutile TiO₂(110), a reagent converts the oxide: one Ti atom leaves with F ligands, and the rest of the reagent stays", "what_changes": "the reagent", "here": "NbF₅"}], "method": {"slab": "The slab was cut from the bulk crystal, with 3 trilayers, of which the lowest is held. Its back has split water, which stands in for the crystal below. For this record DFT relaxed all but the 54 held atoms of the slab's 126 (Ti₃₆H₁₂O₇₈), in a periodic cell of 10.97 by 10.97 Å at 72° (1.15 nm²) that is 30 Å high.", "dft": "Plane-wave PAW DFT in our DFT code, with a cutoff of 570 eV (around which the plane waves fade out), the Γ point alone, Gaussian smearing of 0.02 eV and a dipole correction. Each gas is one molecule in a box, at the same cutoff. Structures were converged on r²SCAN+rVV10's own forces, to 0.03 eV/Å unless a doubt says otherwise, by our optimiser, in which a learned potential only chooses the next point. Each energy is then a single point with a search for lower electronic states, magnetic ones included. The values in HSE06-D3(BJ), rev-vdW-DF2, RPBE and ωB97M-V are such single points on r²SCAN+rVV10's structures, and not those methods' own minima or saddles. RPBE has no dispersion term, so can put a state that dispersion binds, as it does a large adsorbed molecule, far too high.", "search": "Each changed surface was searched with the potential PET-MAD-S 1.6, learned from r²SCAN without spin, with D3(BJ) added, in 432 relaxations from random starts, short hot dynamics, ligands placed anew and hops of anions. Only forms in which every ligand is whole and bonded to some metal atom or the new centre, and no other metal atom has moved by over 1.6 Å, were counted. Those counts include a deeper search, from new starts and with more moves of anions, for the surface with 1 Nb in place of its Ti atom, and 1 F adsorbed. Molecules' shapes and spins were searched with the learned potential OrbMol-v2. DFT relaxed the lowest one or few of each, and its own lowest is given. A lower form may exist."}, "known_errors": ["This sort of step hasn't been checked against measurements on surfaces.", "A search with twice the effort and another seed led DFT to a form of one of the changed surfaces over 0.1 eV lower in 11 of 46 repeated cases (by up to 1.33 eV). Those repeats were made without any deeper search. On halides, slabs with 1.5 to 2.1 times the atoms changed 12 cases' energies by 0.076 eV on average (2.1% of their mean size), and by at most 0.22. VASP, on the same structures and where it found the same total moments, changed 26 cases' energies by 0.035 eV on average (1.3% of their mean size), and by at most 0.18. A finer k-mesh changed 24 cases' energies by 0.007 eV on average (0.2% of their mean size), and by at most 0.08.", "With two or more ligands on the atom, one search alone can miss a far lower form. ", "Molecules and crystals passed our check of the changes between like cases, against measured or tabulated enthalpies, which include the vibrations that these energies lack. r²SCAN+rVV10's mean errors, with their shares of the enthalpies' mean size, were 0.17 eV (5%) for 19 sublimations of halides, 0.10 eV (9%) for 13 gaseous dimers and adducts, 0.31 eV (33%) for 9 gas reactions that each exchange two to four F for Cl (half of it from InF₃ alone) and 0.33 eV (35%) for 4 reactions that form gaseous acetylacetonates. In the first two groups its values mostly lie above the enthalpies. On r²SCAN+rVV10's structures the four shares were 4, 8, 50 and 52% in HSE06-D3(BJ); 11, 10, 39 and 46% in rev-vdW-DF2; 43, 42, 41 and 53% in RPBE; 4, 5, 35 and 24% in ωB97M-V.", "Energies are electronic ones, extrapolated to no smearing, with no zero-point, thermal or entropy terms and no spin–orbit coupling. They hold for this slab and coverage, and the slab's size wasn't varied for this case.", "These are differences between minima. No barrier was calculated, nor any decomposition of the ligands, and each gas is the one written molecule, though some would condense or form larger ones.", "A conversion counts from the free reagent and the bare surface, so it includes the binding of all that stays. The merely adsorbed reagent may lie far lower, so a negative value doesn't show that the oxide is etched."], "doubts": ["Some of these results are doubtful; see the notes after them."], "values": [{"quantity": "energy of the conversion", "definition": "[the starting surface] + NbF₅ → [the surface with 1 Nb in place of its Ti atom, and 1 F adsorbed] + TiF₄", "eV": {"r²SCAN+rVV10": -0.92, "HSE06-D3(BJ)": -1.04, "rev-vdW-DF2": -0.88, "RPBE": -0.81, "ωB97M-V": -1.12}, "agreement": "The 4 methods with dispersion agree on the sign, and span 0.24 eV, or 26% of r²SCAN+rVV10's value. RPBE, without dispersion, has the same sign as r²SCAN+rVV10."}], "notes": ["In the converted surface, 1 of the surface's own O has changed site. That state's energy includes this, on which the methods can differ much."], "states": {"about": "All of these are r²SCAN+rVV10's, unless a key names another method. An atom's number is its place in the cell, and a bonded neighbour is any atom within about 1.3 times the sum of the covalent radii. A slab's gap and edges are those of the whole thin slab at its k-points, surface states and underside included, so they aren't the material's own. Where a molecule has no bound empty level, its LUMO is a state of its box. The dipole is the whole cell's, and is positive where its positive end is on top. Numbers differ from state to state. Positions are those of the reacting atom, its ligands and their bonded neighbours, or of the atoms around a vacancy, with the vacuum along +z.", "each": [{"state": "the starting surface", "formula": "Ti₃₆H₁₂O₇₈", "bonded_neighbours_Å": {"Ti98": "O86 1.79, O110 1.94, O109 1.94, O119 1.94, O118 1.94"}, "bonds_that_tie_it_to_the_surface_Å": {"Ti98": [1.79, 1.94, 1.94, 1.94, 1.94]}, "bader_charges_e": {"Ti98": 2.33}, "gap_eV": {"r²SCAN+rVV10": 2.27, "HSE06-D3(BJ)": 3.43}, "band_edges_from_the_vacuum_eV": {"r²SCAN+rVV10": {"highest_filled": -7.53, "lowest_empty": -5.26}, "HSE06-D3(BJ)": {"highest_filled": -8.27, "lowest_empty": -4.84}}, "dipole_e_Å": -0.52, "positions_Å": "O86 2.40 1.74 12.84; Ti98 2.40 1.73 14.64; O109 0.49 1.84 14.97; O110 2.87 3.58 14.97; O118 1.93 -0.13 14.95; O119 4.31 1.62 14.95"}, {"state": "NbF₅", "formula": "NbF₅", "bonded_neighbours_Å": {"Nb1": "F4 1.84, F6 1.84, F5 1.84, F3 1.87, F2 1.87"}, "bader_charges_e": {"Nb1": 3.08, "F6": -0.6}}, {"state": "the surface with 1 Nb in place of its Ti atom, and 1 F adsorbed", "formula": "NbTi₃₅H₁₂O₇₈F", "other_starts_relaxed_by_dft_lie_higher_by_eV": [0.0, 0.29, 0.29, 0.29, 0.31], "bonded_neighbours_Å": {"Nb126": "O121 1.69, O117 2.03, O118 2.03, O108 2.05, O109 2.05, O86 2.62"}, "bonds_that_tie_it_to_the_surface_Å": {"Nb126": [2.03, 2.03, 2.05, 2.05, 2.62]}, "ligands'_bonds_to_metal_atoms_Å": ["F: F127–Ti102 2.00, F127–Ti103 2.00"], "bader_charges_e": {"Nb126": 2.75, "F127": -0.73}, "gap_eV": {"r²SCAN+rVV10": 2.27, "HSE06-D3(BJ)": 3.43}, "band_edges_from_the_vacuum_eV": {"r²SCAN+rVV10": {"highest_filled": -7.93, "lowest_empty": -5.66}, "HSE06-D3(BJ)": {"highest_filled": -8.68, "lowest_empty": -5.25}}, "dipole_e_Å": -0.76, "positions_Å": "O86 2.39 1.74 12.81; Ti102 -0.82 3.39 14.88; Ti103 1.79 5.30 14.88; O108 0.43 1.84 14.99; O109 2.89 3.64 14.99; O117 1.86 -0.20 14.98; O118 4.40 1.66 14.98; O121 2.41 1.71 17.12; Nb126 2.43 1.69 15.43; F127 0.50 4.33 16.05"}, {"state": "TiF₄", "formula": "TiF₄", "bonded_neighbours_Å": {"Ti1": "F4 1.75, F5 1.75, F3 1.75, F2 1.75"}, "bader_charges_e": {"Ti1": 2.42, "F2": -0.61, "F3": -0.61, "F4": -0.61, "F5": -0.61}, "homo_lumo_gap_eV": {"r²SCAN+rVV10": 6.94, "HSE06-D3(BJ)": 8.61}, "positions_Å": "Ti1 8.33 8.39 7.97; F2 8.55 6.69 8.29; F3 8.80 9.32 9.37; F4 6.65 8.70 7.60; F5 9.32 8.85 6.60"}]}, "notes_on_the_results": {"doubts": ["Binding on this face swings with the number of layers. On the bare slab, split water is bound about 0.1 eV (8%) more strongly than the mean for six and seven layers, and NH₃ within 2% of it. The slab's highest filled level lies in its lower half, about 0.3 eV inside the upper half's gap."]}, "run_times": ["r²SCAN+rVV10 relaxation in our DFT code, with the learned potential PET-MAD choosing the steps, 7 runs (126 to 127 atoms): 54 to 215 s each on 16 vCPUs (AMD EPYC, Intel Xeon).", "r²SCAN+rVV10 single point in our DFT code, with a search for lower electronic states, 7 runs (126 to 127 atoms): 87 to 268 s each on 16 vCPUs (AMD EPYC, AMD EPYC 9755, Intel Xeon).", "search for low forms with the learned potential PET-MAD and D3(BJ), 4 runs (127 to 129 atoms): 2,206 to 6,318 s each on 16 vCPUs (AMD EPYC).", "search for low forms with the learned potential PET-MAD and D3(BJ) (126 atoms): 2,694 s on 32 vCPUs (AMD EPYC).", "rev-vdW-DF2 single point in our DFT code, with a search for lower electronic states, 2 runs (126 to 127 atoms): 41 to 98 s each on 16 vCPUs (AMD EPYC, Intel Xeon).", "RPBE single point in our DFT code, with a search for lower electronic states, 2 runs (126 to 127 atoms): 26 to 88 s each on 16 vCPUs (AMD EPYC, Intel Xeon).", "HSE06-D3(BJ) single point in our DFT code, with a search for lower electronic states (126 atoms): 19 s on one H200.", "ωB97M-V single point in our DFT code, with a search for lower electronic states (126 atoms): 35 s on one H100.", "search for a molecule's low forms with the learned potential OrbMol-v2, 2 runs (5 to 6 atoms): 13 to 16 s each on 8 vCPUs (AMD EPYC, Intel Xeon).", "r²SCAN+rVV10 relaxation of a molecule in our DFT code, with the learned potential OrbMol-v2 choosing the steps, 2 runs (5 to 6 atoms): 16 to 35 s each on 16 vCPUs (AMD EPYC).", "r²SCAN+rVV10 single point of a molecule in our DFT code, with a search for lower electronic states, 2 runs (5 to 6 atoms): 39 to 60 s each on 8 vCPUs (AMD EPYC).", "rev-vdW-DF2 single point of a molecule in our DFT code, with a search for lower electronic states, 2 runs (5 to 6 atoms): 20 to 32 s each on 8 vCPUs (AMD EPYC).", "RPBE single point of a molecule in our DFT code, with a search for lower electronic states, 2 runs (5 to 6 atoms): 11 to 19 s each on 8 vCPUs (AMD EPYC).", "HSE06-D3(BJ) single point of a molecule in our DFT code, with a search for lower electronic states, 2 runs (5 to 6 atoms): 11 to 12 s each on one H200.", "ωB97M-V single point of a molecule in our DFT code, with a search for lower electronic states, 2 runs (5 to 6 atoms): 10 to 12 s each on one H200.", "HSE06-D3(BJ) single point in our DFT code, with a search for lower electronic states (127 atoms): 496 s on 16 vCPUs (Intel Xeon).", "ωB97M-V single point in our DFT code, with a search for lower electronic states (127 atoms): 3,040 s on 16 vCPUs (Intel Xeon)."]}